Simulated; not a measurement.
{"formula": "CaPd5Ge2", "space_group": "Immm", "property": "orbital make-up of the electronic states", "method": {"name": "r²SCAN, with Löwdin's projections of the states", "program": "our DFT code", "known_error": "In our tests on 61 crystals, our DFT code and VASP agreed within 0.05 eV on a centre and 1 point on a share nine times in ten, but another choice of orbitals often changes a share by 10 to 60% of itself, and typically moves a centre by 0.1 eV, or by 0.3 for an early metal's d and 0.7 for a metal's p."}, "notes": ["Our DFT code projects the states on free atoms' orbitals, made orthogonal by Löwdin's method, and our own script averages over energy, so counts and shares are approximate.", "A shell's centre is the mean energy of the middle 80% of its filled states, over all its element's atoms, and its marks are the means around their 10% and 90% points. Its count includes its share of the bonds, so a formally empty shell has one too.", "Energies are from the Fermi level, and states are counted down to −12 eV, or −17 for Ge 4s and Ge 4p. A shell may have gaps between its marks, so its centre is a mean and needn't be a level. Weight in a distant band can pull a mark far out, and the centre too.", "Densities of states are of both spins, and are converged to about 5%, except beside narrow peaks and in dips. Those at the Fermi level are averaged over about 0.1 eV, so beside a steep edge they take in its tail.", "The rest of the states lies in shells that aren't named, such as most elements' outer s, or in no orbital, as between the atoms. Most metals' empty p shells aren't projected on, so their neighbours' counts and shares take in part of that weight.", "The empty d shell of Ca is projected on for the shares, and not for the counts.", "The d shell of Ca is wide enough to take in part of the neighbours' states, so its weight at the Fermi level can be too high."], "values": {"filled_shells": {"Pd 4d": {"electrons_per_atom": 9.3, "centre_eV": -3.23, "lower_mark_eV": -5.1, "upper_mark_eV": -1.6}, "Ge 4s": {"electrons_per_atom": 1.5, "centre_eV": -9.17, "lower_mark_eV": -10.6, "upper_mark_eV": -2.1}, "Ge 4p": {"electrons_per_atom": 2.9, "centre_eV": -3.96, "lower_mark_eV": -5.8, "upper_mark_eV": -0.6}}, "states_at_the_fermi_level_per_eV_per_atom": 0.4, "mean_states_per_eV_per_atom_in_ranges_from_the_fermi_level": {"−1.5 to 0 eV": 0.47, "−0.3 to 0 eV": 0.37, "0 to 0.3 eV": 0.4, "0 to 1.5 eV": 0.42}, "shares_at_the_fermi_level_percent": {"Pd 4d": 42, "Ge 4p": 32, "Ca 3d": 9, "Ge 4s": 3, "the rest": 14}, "states_at_the_fermi_level_per_eV_per_atom_of_its_element": {"Ca 3d": 0.29, "Pd 4d": 0.27, "Ge 4s": 0.044, "Ge 4p": 0.5}}, "structure": {"cell": {"a": 3.887, "b": 7.158, "c": 9.944}, "sites": [["Ca", "2a", 0, 0, 0], ["Pd", "2d", 0.5, 0, 0.5], ["Pd", "8l", 0, 0.196, 0.3527], ["Ge", "4j", 0.5, 0, 0.2544]], "relaxed_in": "r²SCAN", "starting_structure": "a calculated one from the Alexandria database"}, "ground_state": {"method": "r²SCAN", "program": "our DFT code", "energy_above_hull_meV_per_atom": 28, "magnetic_order": "none"}, "notes_on_the_results": {"notes": ["Within 1.5 eV of the Fermi level the density of states, per eV and atom and averaged over about 0.1 eV, is highest (0.87) at the lower end of that range. Within 1.5 eV of the Fermi level it is lowest (0.33) at −0.65 eV."]}, "run_times": {"this_property": ["Our DFT code, r²SCAN single point with density of states, 2 runs (8 atoms, 10×10×10 k-mesh, 19×19×19 k-mesh for the density of states): 45 to 49 s each on 16 vCPUs (AMD EPYC).", "Of these, the runs added for the analysis of the shells (methods run: r²SCAN) used 12 vCPU-minutes.", "Of these, the runs added for the analysis of the Fermi level (methods run: r²SCAN) used 13 vCPU-minutes.", "A calculation may also rest on runs that weren't added for it."]}}